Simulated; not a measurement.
{"formula": "Pt3Sb", "space_group": "I4/mmm", "property": "plasma frequency and Fermi velocity", "method": {"name": "r²SCAN", "program": "The DFT code and BoltzTraP2 26.3.1", "known_error": "In our tests on 28 metals, its plasma frequencies missed the measured ones by 13% in the median and were mostly too high, most of all in the magnets Fe and FeSn, at 1.7 and 2.6 times the measured."}, "notes": ["BoltzTraP2 interpolated the bands from 157 irreducible k-points. The sums over the Fermi surface are at 300 K, without spin–orbit coupling. The plasma frequency is Drude's, unscreened. All electrons are taken to have one mean free path λ, which isn't calculated. Correlations that make electrons heavier are left out."], "caution": "The crystal's structure or ground state is in some doubt; see the notes after the results.", "values": {"plasma_frequency_eV": 2.08, "rms_fermi_velocity_1e5_m_per_s": 4.61, "resistivity_times_mean_free_path_1e-16_ohm_m2": 53.5, "lowest_plasma_frequency_eV": 1.12, "highest_plasma_frequency_eV": 2.42, "resistivity_times_mean_free_path_along_best_axis_1e-16_ohm_m2": 39.9, "resistivity_times_mean_free_path_along_worst_axis_1e-16_ohm_m2": 168}, "structure": {"cell": {"a": 3.951, "c": 17.229}, "sites": [["Pt", "4c", 0, 0.5, 0], ["Pt", "4d", 0, 0.5, 0.25], ["Pt", "4e", 0, 0, 0.1135], ["Sb", "4e", 0, 0, 0.3641]], "relaxed_in": "r²SCAN", "starting_structure": "a calculated one from the Materials Project"}, "ground_state": {"method": "r²SCAN", "program": "dft", "energy_above_hull_meV_per_atom": 79, "magnetic_order": "none"}, "notes_on_the_results": {"notes": ["The plasma frequency is 2.42 eV in the ab plane and 1.12 along c, with a root mean square of 2.08.", "The resistivity times λ is 39.9 × 10⁻¹⁶ Ω m² in the ab plane and 168 along c, with a harmonic mean of 53.5.", "The remaining notes are on the crystal's structure and ground state.", "Learned potentials relaxed some other structures of this formula and put them higher, and DFT didn't calculate them, so one may still be lower.", "Spin–orbit coupling takes the ground state's density of states at the Fermi level from 0.13 to 0.18 per eV per atom."]}, "run_times": {"this_property": ["r²SCAN single point with band energies, 2 runs (8 atoms, 400 k-points): 22 s (bands at 65 k-points) and 31 s (bands at 157 k-points) on 4 vCPUs (Intel Xeon).", "r²SCAN single point with band energies (8 atoms, 400 k-points, bands at 320 k-points): 10 s on 16 vCPUs (AMD EPYC).", "BoltzTraP2, band interpolation and Boltzmann transport, 2 runs (8 atoms, 6 bands): 3 s (65 irreducible k-points) and 4 s (157 irreducible k-points) on 4 vCPUs (AMD EPYC).", "Together these used 6.7 vCPU-minutes."]}}